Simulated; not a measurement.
{"material": "amorphous Pr₀.₉Sc₀.₁O₁.₅ on monolayer MoS₂", "family": "amorphous insulators on monolayer channels", "design": {"channel": "MoS2", "host": "Pr", "guest": "Sc", "share": 0.1, "nitrogen": 0}, "what": "one periodic stack of amorphous Pr₀.₉Sc₀.₁O₁.₅ and monolayer MoS₂, with two interfaces", "formula": "Mo12Pr36Sc4H8O64S24", "method": "A stack is periodic, with one perfect trigonal prismatic sheet of 12 formula units between the two faces of a film of the insulator. The film was melted and quenched alone by the learned potential PET-MAD, with every mass set to 25 u, and four hydrogens on each face, which extra anions balance (two H₂O in an oxide). Restraints kept it within 21 Å, the anions apart, and each hydrogen on an anion near its face. That potential, with D3's dispersion, laid the sheet on the film and set the stack's height. Then r²SCAN+rVV10 relaxed its atoms for up to about eight steps at Γ, and r²SCAN at one other k-point lined up the sheet and the film's middle by the potentials at their atoms. The insulator's edges are medians over 6 cells of the glass alone, which PET-MAD quenched and r²SCAN relaxed. They are from PBE0 with 1/ε∞ of exact exchange, in one snapshot of PET-MAD's zero-point and 300 K vibrations. The sheet is cut from the 2H crystal, as r²SCAN+rVV10 relaxes that. Its edges are the free sheet's in HSE06, each moved as spin–orbit coupling moves r²SCAN's. The code is our DFT code, but for the crystal, the spin–orbit shifts and the glass's ε∞, which are VASP's.", "check_against_measurements": {"summary": "This method failed its check, against 20 barriers for holes by photoemission on MoS₂ and WS₂ of one or more layers. A change of insulator was 1.31 eV off (root mean square), where 0.5 was allowed and predicting no change gives 1.28. The values were 1.0 eV off, and the worst, one each of TiO₂ and ZnO, 2.5 eV. Three changes of channel on silica were 0.95 eV off, against 0.57. Six conduction edges by internal photoemission were from 0.4 eV too low to 1.4 eV too high. These figures are from before hydrogen was tethered to the anions in the melt. The channel's gap, which the barrier for electrons subtracts, is unchecked, as are the density, the permittivity and the bonds.", "properties": {}}, "known_limit": "Where our DFT code holds a lanthanide's 4f shell in the core, it uses pslibrary's PAW files with an added f projector. That projector was set by agreement with VASP, so a repeat in VASP isn't wholly independent.", "caveats": ["The barriers rest on the dipoles of the film's faces, which the potential and the assumed amount of hydrogen set, and the standard errors leave that out. The potential feels no long-range field, and nothing keeps a film unpolarised. So a stack's barriers are for the film's middle, between faces whose own can differ by 2 eV. An insulator that is grown on a sheet may meet it quite differently, and its screening of the sheet's gap isn't included.", "A stack has a gap if r²SCAN gives it over 0.3 eV at its one k-point. The others are averaged in, and the mean is unsound if they are the majority.", "The learned potential treated Pr as La. DFT has Pr with its 4f shell in the core, so the edges leave out any 4f levels.", "By our own rule, a cell is partly crystallised if its cations' strongest Bragg peak is over half a perfect crystal's. Glassy ones have 0.15 to 0.4 of it, and some lie between.", "The hybrid's gaps of these glasses can miss those of real films by about 2 eV either way. Silica's is 9.9 eV against a measured 8.9 (Afanas'ev and Stesmans, 2000).", "The quick quench leaves defects in some films, such as molecules of water, or silicon with under four anions."], "this_stack": {"electron_barrier_ev": 3.738, "hole_barrier_ev": -0.873, "r2scan_gap_at_one_k_point_ev": 0.383}, "mean_of_all_stacks": {"electron_barrier_ev": 3.476, "hole_barrier_ev": -0.607, "percent_with_a_gap": 75.0}, "partly_crystallised": false, "strongest_bragg_peak_of_the_cations": 0.239, "closest_pair_across_without_hydrogen": {"atoms": "S–O", "angstrom": 2.91}, "hydrogens_on_no_anion": 0, "oxygens_with_two_or_more_hydrogens": 0, "quench_ps": 16.2, "structure_from_learned_potential": {"lattice_angstrom": [[11.0, 0.0, 0.0], [-5.5, 9.526, 0.0], [0.0, 0.0, 24.01]], "sites_fractional": [["Mo", 0.1707, 0.678, 0.0612], ["S", 0.8359, 0.3421, 0.9954], ["S", 0.8402, 0.3441, 0.1244], ["Mo", 0.3362, 0.0057, 0.0632], ["S", 0.0045, 0.6763, 0.9959], ["S", 0.0036, 0.6763, 0.126], ["Mo", 0.1727, 0.1782, 0.0606], ["S", 0.8367, 0.841, 0.9958], ["S", 0.8385, 0.8438, 0.1257], ["Mo", 0.3397, 0.5101, 0.0613], ["S", 0.0059, 0.1762, 0.9949], ["S", 0.0059, 0.1788, 0.1236], ["Mo", 0.505, 0.8431, 0.0621], ["S", 0.1745, 0.5132, 0.9969], ["S", 0.1689, 0.5095, 0.1242], ["Mo", 0.5046, 0.3449, 0.0626], ["S", 0.172, 0.0092, 0.9977], ["S", 0.1686, 0.0092, 0.1256], ["Mo", 0.6716, 0.6765, 0.0614], ["S", 0.3402, 0.3438, 0.9961], ["S", 0.3367, 0.3433, 0.1265], ["Mo", 0.8376, 0.009, 0.06], ["S", 0.5059, 0.6783, 0.9972], ["S", 0.5056, 0.6767, 0.1266], ["Mo", 0.674, 0.1747, 0.0617], ["S", 0.3387, 0.8434, 0.9968], ["S", 0.3374, 0.84, 0.1275], ["Mo", 0.838, 0.5103, 0.0606], ["S", 0.5029, 0.1744, 0.0013], ["S", 0.5078, 0.176, 0.1261], ["Mo", 0.0027, 0.8408, 0.0609], ["S", 0.6696, 0.5089, 0.9965], ["S", 0.6727, 0.5113, 0.1266], ["Mo", 0.0041, 0.3432, 0.0592], ["S", 0.6692, 0.0082, 0.9959], ["S", 0.6735, 0.0092, 0.1266], ["O", 0.0867, 0.7317, 0.853], ["O", 0.5104, 0.6648, 0.3236], ["O", 0.013, 0.3573, 0.6167], ["O", 0.4685, 0.0912, 0.3844], ["O", 0.1097, 0.3629, 0.3948], ["Pr", 0.7031, 0.5713, 0.7144], ["O", 0.7674, 0.1511, 0.3346], ["O", 0.4974, 0.7703, 0.764], ["Sc", 0.9737, 0.8078, 0.7941], ["O", 0.8376, 0.4041, 0.6969], ["Sc", 0.264, 0.9324, 0.3774], ["Pr", 0.3311, 0.6764, 0.5619], ["O", 0.1916, 0.5943, 0.7649], ["O", 0.6006, 0.1193, 0.6226], ["O", 0.6326, 0.4046, 0.3049], ["Pr", 0.5811, 0.166, 0.2952], ["Pr", 0.8243, 0.5432, 0.4753], ["Pr", 0.5405, 0.6107, 0.4182], ["O", 0.5517, 0.9403, 0.2701], ["O", 0.2418, 0.917, 0.2971], ["O", 0.3882, 0.917, 0.8286], ["O", 0.2015, 0.1531, 0.6525], ["Pr", 0.3265, 0.6761, 0.8462], ["O", 0.9224, 0.0797, 0.2464], ["O", 0.4975, 0.6217, 0.8673], ["O", 0.9275, 0.8298, 0.3048], ["Pr", 0.4363, 0.4195, 0.29], ["O", 0.8407, 0.3601, 0.2569], ["Pr", 0.865, 0.5647, 0.3233], ["O", 0.8466, 0.0252, 0.6337], ["O", 0.5772, 0.6573, 0.6635], ["Pr", 0.6078, 0.8976, 0.6638], ["O", 0.5389, 0.3472, 0.6593], ["Pr", 0.1484, 0.2473, 0.5738], ["O", 0.7793, 0.0222, 0.8521], ["O", 0.0454, 0.9989, 0.5629], ["Pr", 0.9502, 0.502, 0.7925], ["O", 0.3936, 0.3679, 0.3898], ["O", 0.894, 0.4455, 0.4059], ["O", 0.7875, 0.4397, 0.5647], ["O", 0.3559, 0.7477, 0.657], ["Pr", 0.3727, 0.0852, 0.6068], ["Pr", 0.3399, 0.7377, 0.287], ["O", 0.8788, 0.7745, 0.4951], ["Sc", 0.1788, 0.2241, 0.385], ["Pr", 0.1162, 0.0141, 0.2593], ["O", 0.929, 0.1594, 0.5108], ["Pr", 0.3557, 0.5571, 0.7048], ["O", 0.0018, 0.9471, 0.8649], ["O", 0.8366, 0.6781, 0.6313], ["Pr", 0.1535, 0.5911, 0.4192], ["Pr", 0.685, 0.801, 0.8185], ["Pr", 0.0304, 0.1989, 0.8408], ["O", 0.2939, 0.2293, 0.842], ["O", 0.8898, 0.2763, 0.7974], ["O", 0.9662, 0.0851, 0.371], ["Pr", 0.5165, 0.9302, 0.4556], ["Pr", 0.4555, 0.2298, 0.4575], ["O", 0.6069, 0.3038, 0.7754], ["Pr", 0.6409, 0.1105, 0.8187], ["O", 0.7013, 0.8864, 0.4251], ["O", 0.5365, 0.2109, 0.8815], ["O", 0.3455, 0.8017, 0.3815], ["Pr", 0.265, 0.8372, 0.7285], ["O", 0.3644, 0.9804, 0.5083], ["O", 0.096, 0.6333, 0.5261], ["Pr", 0.5306, 0.4253, 0.8476], ["Pr", 0.3171, 0.2163, 0.7384], ["Pr", 0.0323, 0.3337, 0.2925], ["O", 0.17, 0.9713, 0.7751], ["Sc", 0.6234, 0.2353, 0.6978], ["Pr", 0.2682, 0.0175, 0.867], ["O", 0.6676, 0.1832, 0.4777], ["O", 0.1999, 0.0648, 0.4214], ["O", 0.2678, 0.4935, 0.246], ["O", 0.1047, 0.567, 0.3186], ["O", 0.0841, 0.7707, 0.4174], ["O", 0.7777, 0.6207, 0.8154], ["O", 0.6864, 0.0908, 0.7256], ["Pr", 0.9286, 0.2298, 0.7002], ["O", 0.3823, 0.1938, 0.2421], ["Pr", 0.7831, 0.2293, 0.5642], ["O", 0.1047, 0.4511, 0.8693], ["Pr", 0.9758, 0.575, 0.6251], ["O", 0.4077, 0.0705, 0.704], ["O", 0.3703, 0.253, 0.5465], ["Pr", 0.8113, 0.9224, 0.5363], ["O", 0.1117, 0.2424, 0.7521], ["Pr", 0.7284, 0.9268, 0.3111], ["Pr", 0.5542, 0.4824, 0.5846], ["Pr", 0.1223, 0.8621, 0.5172], ["O", 0.5882, 0.4774, 0.4868], ["O", 0.1963, 0.2337, 0.303], ["O", 0.5747, 0.8633, 0.5556], ["O", 0.0053, 0.7003, 0.7317], ["O", 0.4706, 0.4685, 0.7594], ["O", 0.1624, 0.852, 0.6249], ["Pr", 0.8649, 0.2108, 0.4208], ["Pr", 0.9303, 0.8722, 0.4018], ["O", 0.7616, 0.6299, 0.3931], ["O", 0.3357, 0.4838, 0.5973], ["Pr", 0.9964, 0.9161, 0.6597], ["O", 0.8487, 0.8474, 0.7442], ["O", 0.3792, 0.6591, 0.4698], ["H", 0.2646, 0.4865, 0.2059], ["H", 0.8863, 0.0748, 0.2094], ["H", 0.8406, 0.3904, 0.2193], ["H", 0.4126, 0.2004, 0.204], ["H", 0.5557, 0.2077, 0.9205], ["H", 0.9515, 0.9133, 0.8995], ["H", 0.0836, 0.4506, 0.9083], ["H", 0.0402, 0.7051, 0.8887]]}, "structure_after_r2scan": {"lattice_angstrom": [[11.0, 0.0, 0.0], [-5.5, 9.526, 0.0], [0.0, 0.0, 24.01]], "sites_fractional": [["Mo", 0.2038, 0.749, 0.0596], ["S", 0.8696, 0.4142, 0.9938], ["S", 0.8732, 0.4169, 0.1241], ["Mo", 0.3698, 0.081, 0.0611], ["S", 0.0368, 0.748, 0.994], ["S", 0.0361, 0.748, 0.1244], ["Mo", 0.2041, 0.2482, 0.0595], ["S", 0.8686, 0.9147, 0.9941], ["S", 0.8692, 0.9134, 0.1242], ["Mo", 0.3709, 0.582, 0.0588], ["S", 0.0367, 0.2463, 0.9944], ["S", 0.0374, 0.2498, 0.1242], ["Mo", 0.5374, 0.915, 0.0602], ["S", 0.2057, 0.5845, 0.9939], ["S", 0.2038, 0.5822, 0.1241], ["Mo", 0.5369, 0.4167, 0.0606], ["S", 0.2049, 0.0811, 0.9945], ["S", 0.2001, 0.0793, 0.1248], ["Mo", 0.7023, 0.7479, 0.059], ["S", 0.3708, 0.4149, 0.9939], ["S", 0.3696, 0.415, 0.1246], ["Mo", 0.8695, 0.081, 0.0596], ["S", 0.5367, 0.7493, 0.9937], ["S", 0.5365, 0.7474, 0.1248], ["Mo", 0.706, 0.2483, 0.0603], ["S", 0.3708, 0.9164, 0.995], ["S", 0.3701, 0.9138, 0.1256], ["Mo", 0.8696, 0.5812, 0.0591], ["S", 0.5379, 0.25, 0.9981], ["S", 0.5399, 0.2493, 0.125], ["Mo", 0.0356, 0.9139, 0.0588], ["S", 0.7019, 0.5808, 0.994], ["S", 0.7046, 0.5832, 0.1249], ["Mo", 0.038, 0.4158, 0.0586], ["S", 0.7032, 0.0812, 0.9945], ["S", 0.7041, 0.0808, 0.1256], ["O", 0.0599, 0.6946, 0.8492], ["O", 0.5101, 0.6479, 0.3265], ["O", 0.0023, 0.3324, 0.6174], ["O", 0.4497, 0.0653, 0.3927], ["O", 0.1086, 0.3461, 0.3961], ["Pr", 0.6851, 0.55, 0.7125], ["O", 0.716, 0.0995, 0.3487], ["O", 0.4748, 0.7326, 0.7635], ["Sc", 0.9524, 0.782, 0.7903], ["O", 0.8269, 0.3745, 0.6948], ["Sc", 0.2521, 0.9118, 0.3781], ["Pr", 0.3214, 0.6592, 0.562], ["O", 0.166, 0.5637, 0.7601], ["O", 0.5864, 0.0942, 0.625], ["O", 0.6312, 0.3663, 0.2947], ["Pr", 0.5419, 0.1168, 0.3036], ["Pr", 0.8179, 0.5207, 0.4757], ["Pr", 0.5399, 0.5944, 0.4247], ["O", 0.5492, 0.9188, 0.2644], ["O", 0.2782, 0.9469, 0.2969], ["O", 0.3697, 0.8798, 0.8293], ["O", 0.1835, 0.1231, 0.6536], ["Pr", 0.3059, 0.641, 0.8391], ["O", 0.9202, 0.0716, 0.2483], ["O", 0.4866, 0.5936, 0.8707], ["O", 0.95, 0.8093, 0.3052], ["Pr", 0.4428, 0.4033, 0.3], ["O", 0.8753, 0.3594, 0.2554], ["Pr", 0.868, 0.5389, 0.3244], ["O", 0.8382, 0.0058, 0.6326], ["O", 0.5606, 0.6323, 0.6619], ["Pr", 0.5963, 0.8725, 0.6626], ["O", 0.5255, 0.3216, 0.6625], ["Pr", 0.1307, 0.2194, 0.5765], ["O", 0.7597, 0.9903, 0.8575], ["O", 0.0337, 0.9711, 0.563], ["Pr", 0.9095, 0.4682, 0.7858], ["O", 0.3905, 0.3445, 0.3951], ["O", 0.8934, 0.4256, 0.405], ["O", 0.7813, 0.4124, 0.5634], ["O", 0.3445, 0.7264, 0.6565], ["Pr", 0.3581, 0.0603, 0.6097], ["Pr", 0.3483, 0.7119, 0.2913], ["O", 0.8694, 0.7499, 0.4923], ["Sc", 0.1722, 0.2018, 0.3901], ["Pr", 0.1206, 0.0116, 0.2621], ["O", 0.9208, 0.1377, 0.511], ["Pr", 0.3336, 0.5274, 0.7011], ["O", 0.9884, 0.9239, 0.8633], ["O", 0.8125, 0.6483, 0.6269], ["Pr", 0.1534, 0.5768, 0.4212], ["Pr", 0.6642, 0.7724, 0.8174], ["Pr", 0.0236, 0.177, 0.8391], ["O", 0.2774, 0.2016, 0.8404], ["O", 0.8774, 0.2513, 0.8017], ["O", 0.9584, 0.0675, 0.3683], ["Pr", 0.5113, 0.915, 0.4554], ["Pr", 0.448, 0.2088, 0.4645], ["O", 0.629, 0.3, 0.7798], ["Pr", 0.6281, 0.0836, 0.8186], ["O", 0.6984, 0.8601, 0.4286], ["O", 0.4999, 0.1637, 0.8818], ["O", 0.3422, 0.7871, 0.381], ["Pr", 0.2423, 0.8057, 0.7246], ["O", 0.3594, 0.9613, 0.5135], ["O", 0.089, 0.6132, 0.5255], ["Pr", 0.5149, 0.397, 0.8442], ["Pr", 0.2988, 0.1898, 0.7372], ["Pr", 0.0479, 0.3249, 0.2966], ["O", 0.1501, 0.9433, 0.7725], ["Sc", 0.6098, 0.2081, 0.6985], ["Pr", 0.2448, 0.9822, 0.8619], ["O", 0.6644, 0.1678, 0.4782], ["O", 0.1817, 0.0351, 0.4251], ["O", 0.2726, 0.4747, 0.2482], ["O", 0.1109, 0.5575, 0.3202], ["O", 0.0748, 0.7466, 0.4172], ["O", 0.7604, 0.6005, 0.8145], ["O", 0.6728, 0.061, 0.7274], ["Pr", 0.9141, 0.2027, 0.7003], ["O", 0.3632, 0.2111, 0.229], ["Pr", 0.7714, 0.2008, 0.5662], ["O", 0.1205, 0.4125, 0.8793], ["Pr", 0.961, 0.5486, 0.6238], ["O", 0.3997, 0.0491, 0.7097], ["O", 0.3553, 0.2293, 0.55], ["Pr", 0.8024, 0.8989, 0.5337], ["O", 0.1033, 0.2286, 0.7506], ["Pr", 0.7246, 0.9139, 0.3153], ["Pr", 0.5384, 0.4596, 0.5864], ["Pr", 0.1148, 0.8424, 0.5161], ["O", 0.5829, 0.4579, 0.49], ["O", 0.2011, 0.2196, 0.3083], ["O", 0.5679, 0.8437, 0.5565], ["O", 0.9786, 0.6752, 0.7262], ["O", 0.4519, 0.4392, 0.7591], ["O", 0.1515, 0.8249, 0.6257], ["Pr", 0.8624, 0.1966, 0.4232], ["Pr", 0.9215, 0.8457, 0.4007], ["O", 0.7495, 0.6022, 0.3891], ["O", 0.3198, 0.4619, 0.5973], ["Pr", 0.9781, 0.8854, 0.6577], ["O", 0.8263, 0.8223, 0.7422], ["O", 0.3761, 0.6464, 0.4689], ["H", 0.2758, 0.4519, 0.2096], ["H", 0.8745, 0.0776, 0.215], ["H", 0.7985, 0.3447, 0.2315], ["H", 0.4425, 0.2226, 0.2077], ["H", 0.5293, 0.1553, 0.9186], ["H", 0.9219, 0.8978, 0.8933], ["H", 0.066, 0.4229, 0.9086], ["H", 0.0038, 0.6738, 0.8825]]}, "definitions": "The barrier for holes is the channel's valence edge less the insulator's, and that for electrons is the insulator's conduction edge less the channel's. By our own rule, the glass's valence edge passes over one filled level for every 20 anions, which in oxides usually puts it 0.2 to 0.7 eV under the highest, and with nitrogen can put it further. Its conduction edge passes over up to as many empty levels that are spread over fewer than ten atoms.", "run_times": ["r²SCAN and HSE06 on the channel in our DFT code, 2 runs (3 to 12 atoms): 8 to 30 s each on 16 vCPUs (AMD EPYC, Intel Xeon).", "melt, quench and vibrations of the glass with PET-MAD, 6 runs (95 atoms): 1,530 to 3,794 s each on 4 vCPUs (AMD EPYC).", "r²SCAN relaxation of the glass in our DFT code, 6 runs (95 atoms): 206 to 412 s each on 16 vCPUs (AMD EPYC).", "levels of the glass in our DFT code, once with HSE06 and twice with dielectric-dependent PBE0, 6 runs (95 atoms): 290 to 715 s each on 16 vCPUs (AMD EPYC, Intel Xeon).", "melt and quench of the film with PET-MAD, 16 runs (112 atoms): 1,298 to 3,862 s each on 4 vCPUs (AMD EPYC, Intel Xeon).", "relaxation of the sheet on the film with PET-MAD and D3, 16 runs (148 atoms): 189 to 588 s each on 4 vCPUs (AMD EPYC, Intel Xeon).", "r²SCAN+rVV10 relaxation of the stack in our DFT code, 16 runs (148 atoms): 79 to 340 s each on 16 vCPUs (AMD EPYC, Intel Xeon)."]}